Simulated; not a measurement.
{"formula": "Sc2FeSnSi", "space_group": "C2/m", "property": "electric field gradients and quadrupole couplings", "method": {"name": "r²SCAN", "program": "dft", "known_error": "In our tests on 74 crystals, none a known magnet or with a U, 83 quadrupole couplings lay typically 10% from the measured ones, but small ones can be far off, and in four salts with nearly degenerate d orbitals Fe's Mössbauer splittings were mostly 1.6 to 3 times too large."}, "notes": ["The gradients are for atoms at rest. Vzz is the tensor's principal value of largest size. A coupling is the size of eQVzz/h, for the isotope's tabulated quadrupole moment Q (Stone, IAEA, INDC(NDS)-0833, 2021). A site's number counts its element's sites in the structure's order.", "Spin–orbit coupling is left out, which can move the gradients at and beside Sn. In our tests it moved some heavy elements' by next to nothing, and Bi's in Bi₂Se₃ by over half.", "The gradients are those of the magnetic state, whose order, uneven filling of the orbitals or slight distortion can give a site a gradient or an asymmetry that the structure's symmetry forbids. Where it makes a site's atoms differ, the largest is given. An NQR line leaves out the hyperfine field of that order, which would split it.", "The remaining notes are on the crystal's structure and ground state.", "r²SCAN puts the magnetic metals Cr, Fe and Co too low in energy beside many of their compounds, so one that has been made can seem unstable, most of all where that element is among its competing phases.", "r²SCAN can give a metal moments that are too large, or that the real one lacks, and can choose the wrong order."], "caution": "Some of these results are doubtful; see the notes after them.", "structure": {"cell": {"a": 10.297, "b": 4.08, "c": 10.082, "beta": 118.45}, "sites": [["Sc", "4i", 0.0022, 0, 0.3457], ["Sc", "4i", 0.1873, 0, 0.1283], ["Fe", "4i", 0.2667, 0, 0.6187], ["Sn", "4i", 0.473, 0, 0.1274], ["Si", "4i", 0.3564, 0, 0.4369]], "relaxed_in": "r²SCAN", "starting_structure": "a calculated one from the Open Quantum Materials Database"}, "values": {"sites": {"Sc1": {"Vzz_1e21_V_per_m2": -1.25, "asymmetry": 0.1, "Vzz_axis": "at 55° to its shortest bond (to Fe)", "isotope": "45Sc", "quadrupole_coupling_size_MHz": 6.64, "highest_NQR_line_MHz": 1.42}, "Sc2": {"Vzz_1e21_V_per_m2": 1.54, "asymmetry": 0.99, "isotope": "45Sc", "quadrupole_coupling_size_MHz": 8.17, "highest_NQR_line_MHz": 1.57}, "Fe": {"Vzz_1e21_V_per_m2": -3.19, "asymmetry": 0.48}, "Sn": {"Vzz_1e21_V_per_m2": 14.9, "asymmetry": 0.17}, "Si": {"Vzz_1e21_V_per_m2": 2.84, "asymmetry": 0.99}}}, "ground_state": {"method": "r²SCAN", "program": "dft", "energy_above_hull_meV_per_atom": 54, "magnetic_order": "antiferromagnetic"}, "notes_on_the_results": {"notes": ["At Fe, Sn and Si, a coarser mesh of k-points may change the gradient by up to a quarter, or by 0.04 × 10²¹ V/m² where it is small.", "Where the asymmetry is near 1, Vzz's sign and axis say little.", "The remaining notes are on the crystal's structure and ground state.", "In its magnetic order, a distortion strains the crystal by up to 0.4% and shifts atoms by up to 0.03 Å, which is averaged out in the structure that is given."]}, "run_times": {"this_property": ["r²SCAN single point with electric field gradients, 2 runs (20 atoms, spin-polarised): 2.3 min (270 k-points) and 6.3 min (546 k-points) on 16 vCPUs (AMD EPYC)."]}}